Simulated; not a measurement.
{"formula": "YbReN3", "space_group": "C2/c", "property": "electric field gradients and quadrupole couplings", "method": {"name": "r²SCAN", "program": "dft", "known_error": "In our tests on 74 crystals, 83 quadrupole couplings of various elements lay typically 10% from the measured ones, and within 25% four times in five, though small ones can be far off."}, "notes": ["The gradients are for atoms at rest. Vzz is the tensor's principal value of largest size. A coupling is the size of eQVzz/h, for the isotope's tabulated quadrupole moment Q (Stone, IAEA, INDC(NDS)-0833, 2021). A site's number counts its element's sites in the structure's order. The gradients are calculated with harder PAW data than usual, which can change the gradients at elements other than Re by about a tenth.", "Spin–orbit coupling is left out, which can move the gradients at and beside Yb and Re. In our tests it moved some heavy elements' by next to nothing, and Bi's in Bi₂Se₃ by over half.", "The remaining notes are on the crystal's structure and ground state.", "r²SCAN binds trivalent Yb too weakly, by about 0.6 eV for each Yb atom beyond its usual error, and divalent YbCl₂ by 0.4, in our tests against measurement.", "r²SCAN puts ytterbium's filled 4f states too high, so the real gap may be much wider than r²SCAN's.", "With spin–orbit coupling a gap in r²SCAN is usually too narrow, so it needn't be nearer the real one than the gap without."], "caution": "Some of these results are doubtful; see the notes after them.", "values": {"sites": {"Yb1": {"Vzz_1e21_V_per_m2": null}, "Yb2": {"Vzz_1e21_V_per_m2": null}, "Re": {"Vzz_1e21_V_per_m2": 11.9, "asymmetry": 0.52, "Vzz_axis": "at 26° to its shortest bond (to N)", "isotope": "187Re", "quadrupole_coupling_size_MHz": 558, "highest_NQR_line_MHz": 160}, "N1": {"Vzz_1e21_V_per_m2": 2.27, "asymmetry": 0.96, "isotope": "14N", "quadrupole_coupling_size_MHz": 1.12, "highest_NQR_line_MHz": 1.11}, "N2": {"Vzz_1e21_V_per_m2": -2.53, "asymmetry": 0.68, "isotope": "14N", "quadrupole_coupling_size_MHz": 1.25, "highest_NQR_line_MHz": 1.15}, "N3": {"Vzz_1e21_V_per_m2": -1.11, "asymmetry": 0.47, "isotope": "14N", "quadrupole_coupling_size_MHz": 0.548, "highest_NQR_line_MHz": 0.475}}}, "structure": {"cell": {"a": 10.845, "b": 9.504, "c": 6.186, "beta": 111.44}, "sites": [["Yb", "4e", 0, 0.0875, 0.25], ["Yb", "4e", 0, 0.7006, 0.25], ["Re", "8f", 0.2089, 0.4095, 0.2322], ["N", "8f", 0.1148, 0.1112, 0.6574], ["N", "8f", 0.1308, 0.2455, 0.1597], ["N", "8f", 0.1468, 0.5006, 0.9448]], "relaxed_in": "r²SCAN", "starting_structure": "a guess, made by putting other elements into another crystal's structure, and relaxing or resizing it with learned potentials"}, "ground_state": {"method": "r²SCAN", "program": "dft", "energy_above_hull_meV_per_atom": 0, "magnetic_order": "none"}, "notes_on_the_results": {"notes": ["In 10²¹ V/m², Vzz comes out as +12.5 (asymmetry 0.58) at Yb1 and +16.1 (asymmetry 0.72) at Yb2. That isn't given as a value, since the f shell may be partly filled, and this calculation can't be relied on for which of its orbitals are filled.", "By Löwdin's projections, Re's d orbitals hold 5.05 electrons, and dxy + dx²−y² − (dxz + dyz)/2 − dz² is −0.08, with z along the axis of Vzz. These counts move charge from anions to cations, so they compare only between sites with like neighbours, and to about 0.03 electron. A positive imbalance makes Vzz more positive, but uneven p orbitals, which aren't counted, often outweigh it.", "Where the asymmetry is near 1, Vzz's sign and axis say little.", "The remaining notes are on the crystal's structure and ground state.", "Learned potentials relaxed some other structures of this formula and put them higher, and DFT didn't calculate them, so one may still be lower.", "Spin–orbit coupling takes the ground state's density of states at the Fermi level from 0.00 to 1.02 per eV per atom."]}, "run_times": {"this_property": ["r²SCAN single point with electric field gradients (20 atoms, 120 k-points, 800 eV cutoff): 2.8 min on 16 vCPUs (Intel Xeon).", "r²SCAN single point (20 atoms, 120 k-points): 31 s on 16 vCPUs (Intel Xeon).", "Together these used 53 vCPU-minutes."]}}